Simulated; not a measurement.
{"defect": "a vacancy of O", "place": "5.8 Å from the electrode's outer plane at interface 1, in the amorphous HfO₂", "stack": "amorphous HfO₂ between W(110) electrodes", "series": ["A vacancy of O, in a stack of amorphous HfO₂ between W(110) electrodes, by its depth"], "model": "The clean cell has 236 atoms and an area of 114 Å², with sides of 10.4 and 11.0 Å. It repeats the electrode and the oxide with no vacuum, so it's a shorted capacitor with two interfaces, whose outer planes of metal are 19.4 Å apart. The electrode is 5 atomic planes of bcc W(110). It has r²SCAN's lattice. The oxide has its exact formula, with no further oxygen for the electrode. So thin a glass lies partly in layers along the electrodes. In r²SCAN this glass's bands lie about 0.3 eV lower in its middle than near its faces, which a charged defect feels, and which the given edges average out. The learned potential PET-MAD melted the oxide and cooled it over 19 ps to its bulk's density, with springs that kept the electrode whole and the layers from mixing. r²SCAN took one of 2 such stacks, in which less space charge was frozen than in the lowest, moved oxygen between its faces and its middle to let out a frozen charge, tried 56 local disturbances on it (none of the last round lowered it by over 0.06 eV), and relaxed its atoms and period. It is one model, and a real interface has many structures. A barrier comes from a straight line through the oxide's inner potentials, extended towards the metal, though in a glass they can bend. ", "method": "Plane-wave PAW DFT, with waves that fade out about a cutoff of 510 eV and end at 561, a shifted 2×2×1 k-mesh and 0.2 eV of Gaussian smearing, extrapolated to none. The meta-GGA r²SCAN and the screened hybrid HSE06 each relaxed all the atoms, and the meta-GGA LAK is a single point on r²SCAN's structures. Each functional's last run had a search for lower electronic states, and a free spin unless a note says otherwise. A hybrid gives the oxide the widest gap of these, and is the least suited to the metal. The learned potential PET-MAD relaxed 11 starts at this site. r²SCAN relaxed 2 of the resulting forms and the unrelaxed site, and then the lowest with its ions moved as for a higher and a lower charge. HSE06 began from r²SCAN's lowest, from any near rival of another charge, from the unrelaxed site, and with those moves if a level lay near the Fermi level. Before r²SCAN's lowest form was chosen, another learned potential relaxed 64 distortions of the best so far, which gave no new form to try. The lattice is the clean stack's. Every formation energy includes r²SCAN's step to a 4×4×1 mesh, which is −0.03 eV. The oxide's band edges are its bulk's in the same functional, lined up by the potential at its inner atoms. A glass's lie in the tails of its bands. The cell is neutral, so any charge on the defect comes from the electrodes, whose Fermi level sets it. Every value is for this cell's 8.8 × 10¹³ defects per cm², with no correction to a lone defect. Inside the oxide that density favours smaller charges, lowers a positive defect's levels and raises a negative one's. No value has vibrations or temperature.", "known_errors": "Against 10 measured barriers for electrons, in stacks with stoichiometric interfaces, HSE06 was 1.34 eV off on average (42% of their size), mostly too low. That failed our check, as it did no better between like cases than predicting no change. Against 8 measured barriers for electrons, in stacks with oxidised interfaces, HSE06 was 0.80 eV off on average (25% of their size), mostly too low. That failed our check, as it did no better between like cases than predicting no change. A defect's shift of the barrier had the measured sign in 9 of 9 cases in HSE06, as a median over sites, though 7 of those medians were under 0.1 eV. No formation energy or size of a shift was checked. Where this model's barriers differ from a real gate's, a defect inside the oxide can take another charge there, and its energy differs by about its charge times that. In r²SCAN, doubling the cell's area (at one k-point) lowered the formation energies of charged defects inside the oxide by 0.07 to 0.21 eV in HfO₂ (four cases, averaging 3.5% of their mean size) and by 0.4 to 0.5 eV in SiO₂ (three, 23%). It moved two in amorphous Al₂O₃ by −0.1 and +0.7 eV, the second of which had rebuilt the small cell's glass, and two at an interface by up to 0.06 eV. A harder search, from other random starts, agreed within 0.02 eV in 22 of 23 sampled cases, and lowered one O vacancy in a glass by 1.4 eV (23%). Both used only PET-MAD. Further starts from another learned potential lowered 5 of 50 cases by over 0.1 eV, by a median of 0.4 eV (19%) and up to 4.8, and the method says whether this case had those. No search annealed, so a lower form can still be missed, above all in a glass.", "notes": ["In HSE06 the program warned that some Bader basins are unstable, as they can be in a metal, so those atoms' charges are less sure."], "conventions": "A formation energy exchanges atoms with O₂ molecules. Edges and peaks count from the Fermi level, and the near atoms' places from the defect, with z rising through the oxide from interface 1 to 2. The barrier runs from the Fermi level to the oxide's conduction edge, and HSE06's is for its own relaxed stack. The bands' shift fades towards a far electrode because the two are shorted. A peak is one in the density of Kohn–Sham states on the oxide's atoms near the defect, between −5 and +2.8 eV, and isn't a charge transition level. An orbital of both spins that lay wholly on those atoms would count as two states. The defect's charge state counts from the clean site, and is inferred from the count of electrons, the spin and the electrode's gain of Bader electrons, where those agree. Other charge states are given if they were found within 0.7 eV in r²SCAN, or 0.35 in HSE06. The electrode's gain is a tenth to four fifths of the charge, since the oxide's polarisation offsets part of it, and its outer layer can take part. The energy of moving this site's O atom elsewhere is the vacancy's formation energy plus that of the O in its new place, in a separate cell with r²SCAN's structure, so the two don't interact. A negative scavenging energy means that the electrode's interior would take it. An O that is added at the interface often takes another's site and pushes that one along it or into the oxide, so its energy depends on this model's structure.", "the_site_in_the_clean_stack_in_r²SCAN": [{"atom": "O115", "bonds_angstrom": ["Hf 2.10", "Hf 2.12", "Hf 2.14", "Hf 2.22"], "bader_charge": -1.36}], "formation_energy_eV": {"HSE06": 5.85, "LAK": 5.88, "r²SCAN": 6.02}, "inferred_charge_state": {"HSE06": "0", "LAK": "0", "r²SCAN": "0"}, "other_charge_states_found_eV_higher": {"HSE06": {"+2": 0.27}, "LAK": {"+2": 0.42}, "r²SCAN": {"+2": 0.36}}, "scavenging_energies_eV": {"between the electrode's inner atoms": {"HSE06": 6.37, "LAK": 6.55, "r²SCAN": 6.2}}, "moving_its_O_to_the_nearer_interface_eV": {"HSE06": 1.48, "LAK": 1.59, "r²SCAN": 1.52}, "electron_barrier_of_the_clean_interface_eV": {"HSE06": 1.52, "LAK": 1.29, "r²SCAN": 1.22}, "agreement_of_the_functionals": {"formation_energy": "the same sign in all, with a spread of 0.17 eV, or 3% of its mean size"}, "relaxed_structure": {"HSE06": {"bonds_angstrom": {"Hf186": {"O166": 2.11, "O189": 2.11, "O124": 2.12, "O232": 2.16, "O131": 2.2, "O175": 2.27}, "Hf99": {"O154": 2.03, "O85": 2.06, "O127": 2.12, "O232": 2.13, "O207": 2.2, "O234": 2.29}, "Hf162": {"O85": 2.02, "O88": 2.05, "O236": 2.06, "O165": 2.17, "O158": 2.18, "O207": 2.55}, "Hf231": {"O175": 1.98, "O203": 2.06, "O179": 2.08, "O88": 2.13, "O207": 2.15, "O147": 2.36}}, "distances_across_the_vacancy_angstrom": {"Hf99–Hf162": {"now": 3.15, "clean": 3.29}, "Hf186–Hf99": {"now": 3.32, "clean": 3.42}, "Hf99–Hf231": {"now": 3.38, "clean": 3.43}, "Hf186–Hf231": {"now": 3.41, "clean": 3.44}, "Hf162–Hf231": {"now": 3.29, "clean": 3.45}, "Hf186–Hf162": {"now": 3.72, "clean": 3.89}}, "new_bonds_between_host_atoms_angstrom": {"Hf119–O203": 2.46, "Hf157–O166": 2.33, "Hf162–O207": 2.55}, "broken_bonds_angstrom": {"O88–Hf100": 3.1, "Hf157–O207": 3.15}, "largest_move_of_a_host_atom_angstrom": {"within 5 Å": 0.44, "beyond": 0.54}, "near_atoms_angstrom": {"Hf99": [1.18, -1.45, -0.71], "Hf162": [1.05, 1.68, -0.43], "Hf186": [-1.97, -0.47, -0.4], "O207": [1.93, -0.26, 0.98], "Hf231": [0.17, -0.08, 2.21], "O88": [0.33, 1.92, 1.48], "O232": [-0.77, -2.27, -0.52], "O85": [1.78, 0.27, -1.68], "O175": [-1.47, -1.08, 1.72], "O189": [-1.14, -0.64, -2.34], "O236": [-0.7, 2.46, -1.18], "O124": [-2.47, 1.17, 0.84], "O131": [-2.81, 1.1, -1.69], "O127": [1.34, -3.3, 0.32], "O179": [0.92, -1.85, 3.0], "O154": [1.11, -2.44, -2.49], "O165": [2.99, 2.23, 0.39], "O158": [1.39, 2.88, -2.22], "O166": [-3.48, -1.8, 0.23], "O234": [3.41, -1.98, -0.66], "O203": [-0.49, 0.49, 4.07], "O147": [1.96, 0.43, 3.66]}}, "r²SCAN": {"bonds_angstrom": {"Hf186": {"O124": 2.11, "O189": 2.11, "O166": 2.19, "O232": 2.23, "O175": 2.28, "O131": 2.3, "O236": 2.4}, "Hf99": {"O154": 2.04, "O85": 2.07, "O232": 2.1, "O127": 2.11, "O207": 2.2, "O234": 2.25}, "Hf162": {"O85": 2.02, "O236": 2.05, "O88": 2.05, "O158": 2.09, "O165": 2.23, "O207": 2.43}, "Hf231": {"O175": 1.97, "O203": 2.06, "O179": 2.07, "O88": 2.12, "O207": 2.14, "O147": 2.36}}, "distances_across_the_vacancy_angstrom": {"Hf99–Hf162": {"now": 3.1, "clean": 3.28}, "Hf186–Hf99": {"now": 3.24, "clean": 3.42}, "Hf99–Hf231": {"now": 3.41, "clean": 3.43}, "Hf162–Hf231": {"now": 3.2, "clean": 3.43}, "Hf186–Hf231": {"now": 3.38, "clean": 3.43}, "Hf186–Hf162": {"now": 3.45, "clean": 3.87}}, "new_bonds_between_host_atoms_angstrom": {"Hf119–O203": 2.39, "Hf157–O166": 2.3, "Hf162–O207": 2.43, "Hf186–O236": 2.4}, "broken_bonds_angstrom": {"O88–Hf100": 3.19, "Hf139–O236": 3.28, "Hf157–O207": 3.25}, "largest_move_of_a_host_atom_angstrom": {"within 5 Å": 0.95, "beyond": 0.63}}}, "other_minima_without_the_electronic_search": {"HSE06": [{"eV_higher": 0.27}, {"eV_higher": 0.57}], "r²SCAN": [{"eV_higher": 0.04}, {"eV_higher": 0.36}, {"eV_higher": 0.69}]}, "electrons": {"HSE06": {"oxide_edges_nearest_the_defect_in_the_clean_stack_eV": {"valence": -4.04, "conduction": 1.52}, "those_edges_as_the_layer_of_defects_shifts_them_eV": {"valence": -4.01, "conduction": 1.55}, "peaks_that_it_adds_in_that_gap": [{"eV": -1.09, "state": "filled", "states_on_the_near_atoms": 1.7, "mostly_on": ["Hf186", "Hf162", "Hf99", "Hf231"]}], "bader_electrons_gained_by_the_electrode": 0.03, "bader_charges": {"Hf186": 2.38, "Hf99": 2.3, "Hf162": 2.46, "Hf231": 2.62}, "their_changes_from_the_clean_stack": {"Hf186": -0.39, "Hf99": -0.44, "Hf162": -0.25, "Hf231": -0.12}, "spin_on_the_near_atoms_muB": 0.0, "shift_of_the_oxide's_bands_eV_by_distance_from_that_interface": {"4 Å": 0.02, "8 Å": 0.03, "10 Å": -0.02, "13 Å": -0.02, "16 Å": 0.0}}, "LAK": {"oxide_edges_nearest_the_defect_in_the_clean_stack_eV": {"valence": -3.32, "conduction": 1.26}, "those_edges_as_the_layer_of_defects_shifts_them_eV": {"valence": -3.29, "conduction": 1.29}, "peaks_that_it_adds_in_that_gap": [{"eV": -0.8, "state": "filled", "states_on_the_near_atoms": 1.7, "mostly_on": ["Hf186", "Hf99", "Hf162"]}], "bader_electrons_gained_by_the_electrode": 0.05, "bader_charges": {"Hf186": 2.16, "Hf99": 2.46, "Hf162": 2.51, "Hf231": 2.63}, "their_changes_from_the_clean_stack": {"Hf186": -0.61, "Hf99": -0.28, "Hf162": -0.21, "Hf231": -0.12}, "spin_on_the_near_atoms_muB": 0.01, "shift_of_the_oxide's_bands_eV_by_distance_from_that_interface": {"4 Å": 0.03, "7 Å": 0.07, "10 Å": 0.02, "13 Å": -0.01, "16 Å": 0.0}}, "r²SCAN": {"oxide_edges_nearest_the_defect_in_the_clean_stack_eV": {"valence": -3.24, "conduction": 1.2}, "those_edges_as_the_layer_of_defects_shifts_them_eV": {"valence": -3.21, "conduction": 1.23}, "peaks_that_it_adds_in_that_gap": [{"eV": -0.73, "state": "filled", "states_on_the_near_atoms": 1.7, "mostly_on": ["Hf186", "Hf99", "Hf162"]}], "bader_electrons_gained_by_the_electrode": 0.06, "bader_charges": {"Hf186": 2.2, "Hf99": 2.4, "Hf162": 2.44, "Hf231": 2.57}, "their_changes_from_the_clean_stack": {"Hf186": -0.53, "Hf99": -0.29, "Hf162": -0.23, "Hf231": -0.13}, "spin_on_the_near_atoms_muB": 0.0, "shift_of_the_oxide's_bands_eV_by_distance_from_that_interface": {"4 Å": 0.03, "7 Å": 0.07, "10 Å": 0.02, "13 Å": -0.01, "16 Å": 0.0}}}, "run_times": ["search of the defect's forms with the learned potential PET-MAD, 3 runs (235 to 237 atoms): 212 to 310 s each on 16 vCPUs (Intel Xeon).", "relaxation with r²SCAN, 20 runs (236 to 237 atoms): 138 to 1,194 s each on 16 vCPUs (AMD EPYC, Intel Xeon).", "single point with r²SCAN, 9 runs (235 to 237 atoms): 266 to 1,123 s each on 32 vCPUs (AMD EPYC, Intel Xeon).", "relaxation with r²SCAN, 5 runs (235 atoms): 436 to 1,710 s each on 32 vCPUs (AMD EPYC, Intel Xeon).", "relaxations with a learned potential, and not DFT, 3 runs (235 to 237 atoms): 7 to 13 s each on one shared H100.", "single point with HSE06, 6 runs (235 to 237 atoms): 214 to 299 s each on one H200.", "relaxation with HSE06, 6 runs (235 to 236 atoms): 38 to 89 s each on one H200.", "single point with LAK, 3 runs (236 to 237 atoms): 1,930 to 3,771 s each on 32 vCPUs (AMD EPYC, Intel Xeon).", "single point with LAK, 2 runs (235 atoms): 111 to 129 s each on one H100.", "survey of an interstitial's places with the learned potential PET-MAD, 2 runs (237 atoms): 112 to 123 s each on 16 vCPUs (Intel Xeon).", "single point with PBEsol, 3 runs (236 to 237 atoms): 424 to 679 s each on 32 vCPUs (AMD EPYC)."]}